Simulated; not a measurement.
{"formula": "Nb3Mn8Rh", "space_group": "P3m1", "property": "Bader charges", "method": {"name": "r²SCAN, with Bader's analysis of the density", "program": "our DFT code", "known_error": "In our tests on over 100 crystals, our DFT code's and VASP's mean charges of an element differed by 0.01 e in the median, and by about 0.3 e at most, in perchlorates, where our DFT code's match a calculation with all the electrons."}, "notes": ["Sites are numbered by element in the order of the structure's list, and are given only where an element's atoms differ by 0.05 e or more.", "A Bader charge is not an oxidation state: in a salt it's usually smaller, and in an alloy it also counts how the atoms share the space.", "Our own script averages the atoms' charges, and gives any maximum of the density on a bond between two like atoms of a non-metal or metalloid to those atoms.", "Electrons between the atoms, as in an electride, count as an atom's unless the density has a maximum there.", "The remaining notes are on the crystal's structure and ground state.", "r²SCAN can give a metal moments that are too large, or that the real one lacks, and can choose the wrong order.", "r²SCAN's large moments on Mn made several metals' volumes over 5% too large in our tests."], "caution": "The crystal's structure or ground state is in some doubt; see the notes after the results.", "structure": {"cell": {"a": 5.004, "c": 7.96}, "sites": [["Nb", "1a", 0, 0, 0], ["Nb", "1a", 0, 0, 0.3577], ["Nb", "1b", "1/3", "2/3", 0.5087], ["Mn", "1c", "2/3", "1/3", 0.4319], ["Mn", "1c", "2/3", "1/3", 0.9326], ["Mn", "3d", 0.4942, 0.5058, 0.1809], ["Mn", "3d", 0.8389, 0.1611, 0.6846], ["Rh", "1b", "1/3", "2/3", 0.8663]], "relaxed_in": "r²SCAN", "starting_structure": "a calculated one from the Alexandria database"}, "values": {"mean_charges_e": {"Nb": 0.72, "Mn": -0.15, "Rh": -0.99}, "charges_of_unlike_sites_e": {"Nb1": 0.77, "Nb2": 0.66, "Nb3": 0.72, "Mn1": -0.33, "Mn2": -0.08, "Mn3": -0.17, "Mn4": -0.08}, "mean_basin_volumes_Å3": {"Nb": 15.9, "Mn": 13.2, "Rh": 19.5}}, "ground_state": {"method": "r²SCAN", "program": "our DFT code", "energy_above_hull_meV_per_atom": 80, "magnetic_order": "antiferromagnetic"}, "notes_on_the_results": {"notes": ["The remaining notes are on the crystal's structure and ground state.", "A non-collinear magnetic order, of which none was calculated, is likely to be lower.", "In its magnetic order, a distortion strains the crystal by up to 1.3% and shifts atoms by up to 0.09 Å, which is averaged out in the structure that is given."]}, "run_times": {"this_property": ["Our DFT code, r²SCAN single point with Bader charges (24 atoms, 280 k-points, spin-polarised): 3.1 min on 16 vCPUs (AMD EPYC)."]}}